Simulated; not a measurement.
{"formula": "Al2AmCl8", "space_group": "P2/c", "property": "band gap", "method": {"name": "HSE06, without phonons or spin–orbit coupling, but for the values that name the coupling", "program": "our DFT code", "known_error": "We have no test on such magnets, and in our tests on four magnetic dioxides of actinides HSE06 missed the measured gap by 0.3 eV on average."}, "notes": ["The least direct gap is taken within one spin.", "With americium this gap may depend on the code: in our one test, of its diiodide, VASP's was 0.4 eV narrower than our DFT code's.", "That is with the moments along c, and is only an estimate, since a magnet's band edges may be other states in the two methods.", "Coordinates of k are in the reciprocal axes of the conventional cell.", "The remaining notes are on the crystal's structure and ground state.", "Nearly all the compounds of Am from which the hull is built are copies of like elements' compounds, so a missing competing phase is likelier than usual.", "In our tests against measurement, r²SCAN bound trivalent americium too weakly, by about 0.8 eV for each Am atom, and tetravalent by 0.4. So it can make americium divalent where it really isn't.", "r²SCAN puts the filled 5f levels of americium too high and the empty ones too low, so the real gap may be much wider than r²SCAN's, as it was by 1.5 to 2 eV in our tests of three dioxides.", "r²SCAN+rVV10 can choose the wrong magnetic order, or give one to a crystal that really has none."], "caution": "The crystal's structure or ground state is in some doubt; see the notes after the results.", "structure": {"cell": {"a": 6.673, "b": 6.924, "c": 12.782, "beta": 92.19}, "sites": [["Al", "4g", 0.1809, 0.2448, 0.4135], ["Am", "2e", 0, 0.6695, 0.25], ["Cl", "4g", 0.1248, 0.3306, 0.1184], ["Cl", "4g", 0.2648, 0.0065, 0.8271], ["Cl", "4g", 0.233, 0.1727, 0.5757], ["Cl", "4g", 0.3515, 0.4928, 0.3678]], "relaxed_in": "r²SCAN+rVV10", "starting_structure": "a guess, made by putting other elements into another crystal's structure, with its cell estimated from like compounds, by learned potentials and a fit to DFT's volumes"}, "values": {"band_gap_eV": 3.05, "gap_type": "indirect, but nearly direct", "valence_top_at": "zone-boundary point k = (0.5, 0.5, 0)", "conduction_bottom_at": "Γ", "least_direct_gap_eV": 3.07, "least_direct_gap_at": "Γ", "band_gap_with_spin_orbit_eV": 2.42}, "ground_state": {"method": "r²SCAN+rVV10", "program": "our DFT code", "energy_above_hull_meV_per_atom": 1, "band_gap_eV": 1.71, "band_gap_with_spin_orbit_eV": 1.08, "magnetic_order": "ferromagnetic", "kind_of_order_is_decided_in_this_method": false}, "notes_on_the_results": {"notes": ["Both edges belong to the majority spin.", "The gap with spin–orbit coupling is HSE06's, less the 0.63 eV that the coupling takes from the gap in r²SCAN+rVV10 on this structure.", "The remaining notes are on the crystal's structure and ground state.", "The magnetic order is undecided, since the lowest states are too close to rank with confidence.", "The gap depends on the order: in r²SCAN+rVV10 and on the same k-points, another state, with opposed spins and no net moment, has a gap that is 0.09 eV wider."]}, "run_times": {"this_property": ["Our DFT code, HSE06 single point with band energies (22 atoms, 12 k-points, bands at 6 k-points, spin-polarised): 4.7 min on 16 vCPUs (AMD EPYC)."]}}